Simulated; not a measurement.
{"formula": "Na2CeAcTe4", "space_group": "P2/m", "property": "refractive index and optical absorption", "method": {"name": "r²SCAN+rVV10 by independent particles, moved to HSE06's gap, without excitons, local fields, phonons or spin–orbit coupling", "program": "dft", "known_error": "We have no test on magnets, and in our tests on 54 other crystals with direct gaps over 1.2 eV, it missed the refractive index measured below the gap by 3% on average."}, "notes": ["Spin–orbit coupling, which is left out, splits a partly filled f shell, and may change the gap and this spectrum markedly.", "The onsets share the error of HSE06's gap. We have no test on such magnets, and in our tests on 44 magnetic insulators of 3d metals HSE06 missed the measured gap by 0.7 eV on average.", "The remaining notes are on the crystal's structure and ground state.", "r²SCAN leaves the 4f electron of trivalent Ce at the Fermi level, which can make an insulator a metal. A partly filled 4f shell has several states in r²SCAN, and a calculation can end in one that is up to 0.1 eV per atom above the lowest.", "r²SCAN+rVV10 can choose the wrong magnetic order, or give one to a crystal that really has none."], "caution": "Some of these results are doubtful; see the notes after them.", "values": {"refractive_index_at_long_wavelengths": 2.39, "electronic_permittivity": 5.73, "refractive_index_at_589_nm": 2.56, "refractive_index_at_589_nm_by_polarisation": {"perpendicular to the bc plane": 2.47, "along b": 2.61, "along c": 2.61}, "birefringence_at_long_wavelengths": 0.105, "birefringence_at_589_nm": 0.142, "abbe_number": null, "onset_of_direct_absorption_at_1_per_μm_eV": 3.03, "onset_above_band_gap_eV": 0.88, "onset_of_direct_absorption_at_10_per_μm_eV": 3.68, "direct_absorption_at_589_nm_per_μm": 0, "efficiency_of_an_ideal_solar_cell_0.5_μm_thick_by_direct_absorption_percent": 5.9}, "structure": {"cell": {"a": 7.892, "b": 4.663, "c": 8.082, "beta": 110.01}, "sites": [["Na", "1a", 0, 0, 0], ["Na", "1f", 0, 0.5, 0.5], ["Ce", "1e", 0.5, 0.5, 0], ["Ac", "1g", 0.5, 0, 0.5], ["Te", "2m", 0.2545, 0, 0.7597], ["Te", "2n", 0.249, 0.5, 0.2406]], "relaxed_in": "r²SCAN+rVV10", "starting_structure": "a calculated one from the Alexandria database"}, "ground_state": {"method": "r²SCAN+rVV10", "program": "dft", "energy_above_hull_meV_per_atom": 4, "magnetic_order": "antiferromagnetic"}, "notes_on_the_results": {"notes": ["Every transition is moved up by 1.11 eV, which makes the least direct gap 2.17 eV, as in HSE06. The band gap in HSE06 is 2.15 eV, and without phonons nothing is absorbed between the two.", "The transition across r²SCAN+rVV10's least direct gap is forbidden or nearly so: its Kane energy 2|p|²/m is under 0.01 eV. The first transition at that point whose mean Kane energy is 1 eV or more lies 2.38 eV higher.", "Direct absorption that is under 1 per μm, but can still matter in a thick piece, begins at the least direct gap of 2.17 eV.", "Some polarisation reaches 1 per μm at 3.00 eV, and at 3.09 eV all of them do, a spread of 0.09 eV. The first polarisation lies along b and the last nearly perpendicular to the bc plane, 90° apart.", "Up to 9 eV, the mean ε₂, smoothed by 0.1 eV, has peaks of 8.4 at 4.2 eV and 11 at 6.4 eV.", "The mean index rises by 0.1497 from 656 to 486 nm, for an Abbe number of 10.4, which doesn't count, since the crystal absorbs at or near those wavelengths.", "Sunlight (AM1.5G) offers 11.6 mA/cm² above the band gap of 2.15 eV, of which a film 500 nm thick on a mirror, with no reflection at its front, absorbs 3.5. With only the radiative loss of a perfect absorber with that gap, a film's efficiency would be 5.9%. That is as uncertain as the absorption near the edge.", "The shift exceeds the gap that it corrects, so the strength of the absorption near the edge is uncertain. Where that absorption is strong, the index is uncertain too, even at long wavelengths. In a magnet one shift for all transitions is crude, and those within an ion's own shell, which colour many such crystals, are missing. If p, d or f levels of Te form a band edge, spin–orbit coupling mixes them, which can brighten a weak or forbidden transition, though not one that parity forbids, and can shrink the spread between polarisations. r²SCAN+rVV10 misplaces the f levels of Ce, so the transitions from or to them are unreliable.", "The remaining notes are on the crystal's structure and ground state.", "Beside the open 4f shell of trivalent Ce, the gap in r²SCAN+rVV10 usually opens at the 4f levels, and one of this size was typically a third of HSE06's in our tests."]}, "run_times": {"this_property": ["HSE06 single point with band energies (16 atoms, 8 k-points, bands at 5 k-points, spin-polarised): 10 min on 32 vCPUs (Intel Xeon).", "r²SCAN+rVV10 single point with independent-particle optics, 2 runs (16 atoms, 64 k-points, spin-polarised): 2.0 min (1 k-point for the optics, 75 empty bands) and 78 min (144 empty bands, k·p interpolation between the k-points) on 16 vCPUs.", "Together these used 27 vCPU-hours."]}}